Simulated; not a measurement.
{"formula": "V4Ru5Ge", "space_group": "P4/mmm", "property": "electric field gradients and quadrupole couplings", "method": {"name": "r²SCAN", "program": "dft", "known_error": "In our tests on 74 crystals, none a known magnet or with a U, 83 quadrupole couplings lay typically 10% from the measured ones, but small ones can be far off, and in four salts with nearly degenerate d orbitals Fe's Mössbauer splittings were mostly 1.6 to 3 times too large."}, "notes": ["The gradients are for atoms at rest. Vzz is the tensor's principal value of largest size. A coupling is the size of eQVzz/h, for the isotope's tabulated quadrupole moment Q (Stone, IAEA, INDC(NDS)-0833, 2021). A site's number counts its element's sites in the structure's order.", "The gradients are those of the magnetic state, whose order, uneven filling of the orbitals or slight distortion can give a site a gradient or an asymmetry that the structure's symmetry forbids. Where it makes a site's atoms differ, the largest is given. An NQR line leaves out the hyperfine field of that order, which would split it.", "The remaining notes are on the crystal's structure and ground state.", "r²SCAN can give a metal moments that are too large, or that the real one lacks, and can choose the wrong order."], "caution": "Some of these results are doubtful; see the notes after them.", "structure": {"cell": {"a": 2.998, "c": 14.968}, "sites": [["V", "2g", 0, 0, 0.0997], ["V", "2g", 0, 0, 0.2995], ["Ru", "1c", 0.5, 0.5, 0], ["Ru", "2h", 0.5, 0.5, 0.1981], ["Ru", "2h", 0.5, 0.5, 0.4017], ["Ge", "1b", 0, 0, 0.5]], "relaxed_in": "r²SCAN", "starting_structure": "a calculated one from the Alexandria database"}, "values": {"sites": {"V1": {"Vzz_1e21_V_per_m2": 0.11, "asymmetry": 0.0, "Vzz_axis": "along c", "isotope": "51V", "quadrupole_coupling_size_MHz": 0.135, "highest_NQR_line_MHz": 0.029}, "V2": {"Vzz_1e21_V_per_m2": 1.32, "asymmetry": 0.0, "Vzz_axis": "along c", "isotope": "51V", "quadrupole_coupling_size_MHz": 1.66, "highest_NQR_line_MHz": 0.355}, "Ru1": {"Vzz_1e21_V_per_m2": -0.91, "asymmetry": 0.0, "isotope": "101Ru", "quadrupole_coupling_size_MHz": 10.1, "highest_NQR_line_MHz": 3.03}, "Ru2": {"Vzz_1e21_V_per_m2": 0.38, "asymmetry": 0.0, "isotope": "101Ru", "quadrupole_coupling_size_MHz": 4.22, "highest_NQR_line_MHz": 1.27}, "Ru3": {"Vzz_1e21_V_per_m2": -2.88, "asymmetry": 0.0, "isotope": "101Ru", "quadrupole_coupling_size_MHz": 32.0, "highest_NQR_line_MHz": 9.6}, "Ge": {"Vzz_1e21_V_per_m2": -4.78, "asymmetry": 0.0, "isotope": "73Ge", "quadrupole_coupling_size_MHz": 22.7, "highest_NQR_line_MHz": 3.78}}}, "ground_state": {"method": "r²SCAN", "program": "dft", "energy_above_hull_meV_per_atom": 59, "magnetic_order": "ferromagnetic", "kind_of_order_is_decided_in_this_method": false}, "notes_on_the_results": {"notes": ["At V1, a coarser mesh of k-points changes the gradient by 9%.", "By Löwdin's projections, V1's d orbitals hold 3.80 electrons, and dxy + dx²−y² − (dxz + dyz)/2 − dz² is +0.01, with z along the axis of Vzz; V2's d orbitals hold 3.78 electrons, and dxy + dx²−y² − (dxz + dyz)/2 − dz² is +0.03, with z along the axis of Vzz. These counts move charge from anions to cations, so they compare only between sites with like neighbours, and to about 0.03 electron. A positive imbalance makes Vzz more positive, but uneven p orbitals, which aren't counted, often outweigh it.", "At Ru1, Ru2, Ru3 and Ge, a coarser mesh of k-points may change the gradient by up to a quarter, or by 0.04 × 10²¹ V/m² where it is small.", "The remaining notes are on the crystal's structure and ground state.", "The magnetic order is undecided, since the lowest states are too close to rank with confidence."]}, "run_times": {"this_property": ["r²SCAN single point with electric field gradients, 2 runs (10 atoms, spin-polarised): 47 s (1,350 k-points) and 80 s (2,888 k-points) on 16 vCPUs (AMD EPYC).", "r²SCAN single point (10 atoms, 1,024 k-points, spin-polarised): 52 s on 16 vCPUs (AMD EPYC).", "Together these used 48 vCPU-minutes."]}}